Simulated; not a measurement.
{"formula": "K2CuAsBr6", "space_group": "Fm-3m", "property": "spin–orbit splittings at the band edges", "method": {"name": "r²SCAN with spin–orbit coupling", "program": "dft", "known_error": "In our tests on 11 semiconductors with no atom heavier than tellurium, r²SCAN's split-off energies were typically 5% under the measured ones (in Carrier and Wei, arXiv:cond-mat/0403409), while its gaps are usually too narrow, and its spin splittings have had only one test against measurement (Sakano et al., arXiv:1205.3005)."}, "notes": ["The bands, and so the gap, were made self-consistent with spin–orbit coupling, with no atom moved.", "The crystal has an inversion, which with time reversal keeps every level twofold, so no band's spins are split.", "The remaining notes are on the crystal's structure and ground state.", "r²SCAN binds monovalent Cu in halides too weakly against divalent Cu and the metal, by 0.3 to 0.5 eV for each Cu atom in our tests against measurement. So it makes the real CuCl, CuBr and CuI unstable, and halides with less Cu too stable.", "r²SCAN+rVV10 puts Cu's and Ag's filled d levels too high, so such a compound's gap is typically 1 to 2 eV too narrow, and can close."], "structure": {"cell": {"a": 10.451}, "sites": [["K", "8c", 0.25, 0.25, 0.25], ["Cu", "4a", 0, 0, 0], ["As", "4b", 0.5, 0.5, 0.5], ["Br", "24e", 0.2467, 0, 0]], "relaxed_in": "r²SCAN+rVV10", "starting_structure": "a guess, made by putting other elements into a known structure and scaling its cell"}, "values": {"r²SCAN_gap_without_the_coupling_eV": 0.28, "r²SCAN_gap_with_the_coupling_eV": 0.26, "valence_top_at": "X", "conduction_bottom_at": "L", "valence_spin_splitting_meV": 0, "valence_spin_splitting_coefficient_α_eV_Å": 0, "conduction_spin_splitting_meV": 0, "conduction_spin_splitting_coefficient_α_eV_Å": 0}, "ground_state": {"method": "r²SCAN+rVV10", "program": "dft", "energy_above_hull_meV_per_atom": 39, "magnetic_order": "none"}, "notes_on_the_results": {"notes": ["Without the coupling, neither edge is a threefold level that lies clear of the other bands, so no split-off energy is given."]}, "run_times": {"this_property": ["r²SCAN single point, 2 runs (10 atoms): 7 s (3×3×3 k-mesh) and 9 s (5×5×5 k-mesh) on 4 vCPUs (Intel Xeon).", "r²SCAN single point with band energies, 3 runs (10 atoms, 5×5×5 k-mesh): from 12 s (bands at 11 k-points) to 16 s (bands at 30 k-points) on 4 vCPUs (Intel Xeon), summing to 42 s.", "r²SCAN+SOC single point with band energies (10 atoms, 4×4×4 k-mesh, with a search for the band edges over many further k-points): 19 s on 16 vCPUs (Intel Xeon).", "Together these used 8.9 vCPU-minutes."]}}